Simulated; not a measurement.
{"formula": "SrNiPt", "space_group": "P6_3/mmc", "property": "plasma frequency and Fermi velocity", "method": {"name": "r²SCAN", "program": "The DFT code and BoltzTraP2 26.3.1", "known_error": "In our tests on 28 metals, its plasma frequencies missed the measured ones by 13% in the median and were mostly too high, most of all in the magnets Fe and FeSn, at 1.7 and 2.6 times the measured."}, "notes": ["BoltzTraP2 interpolated the bands from 2024 irreducible k-points. The sums over the Fermi surface are at 300 K, without spin–orbit coupling. The plasma frequency is Drude's, unscreened. All electrons are taken to have one mean free path λ, which isn't calculated. Correlations that make electrons heavier are left out."], "values": {"plasma_frequency_eV": 2.08, "rms_fermi_velocity_1e5_m_per_s": 3.76, "resistivity_times_mean_free_path_1e-16_ohm_m2": 49.0, "lowest_plasma_frequency_eV": 1.98, "highest_plasma_frequency_eV": 2.13, "resistivity_times_mean_free_path_along_best_axis_1e-16_ohm_m2": 40.8, "resistivity_times_mean_free_path_along_worst_axis_1e-16_ohm_m2": 82.3}, "structure": {"cell": {"a": 4.142, "c": 8.728}, "sites": [["Sr", "2a", 0, 0, 0], ["Ni", "2c", "1/3", "2/3", 0.25], ["Pt", "2d", "1/3", "2/3", 0.75]], "relaxed_in": "r²SCAN", "starting_structure": "a calculated one from the Alexandria database"}, "ground_state": {"method": "r²SCAN", "program": "dft", "energy_above_hull_meV_per_atom": 96, "magnetic_order": "none"}, "notes_on_the_results": {"notes": ["The plasma frequency is 2.13 eV in the ab plane and 1.98 along c, with a root mean square of 2.08. On their own k-mesh, these sums have 0.25 states per eV and atom at the Fermi level.", "The resistivity times λ is 40.8 × 10⁻¹⁶ Ω m² in the ab plane and 82.3 along c, with a harmonic mean of 49.0."]}, "run_times": {"this_property": ["r²SCAN single point with band energies, 2 runs (6 atoms, 500 k-points): 16 s (bands at 64 k-points) and 31 s (bands at 150 k-points) on 4 vCPUs (Intel Xeon).", "r²SCAN single point with band energies, 8 runs (6 atoms, 500 k-points): from 7 s (bands at 312 k-points) to 21 s (bands at 1,012 k-points) on 16 vCPUs, summing to 89 s.", "BoltzTraP2, band interpolation and Boltzmann transport, 5 runs (6 atoms, 5 bands): from 5 s (64 irreducible k-points) to 42 s (2,024 irreducible k-points) on 4 vCPUs (AMD EPYC), summing to 74 s.", "Together these used 32 vCPU-minutes."]}}